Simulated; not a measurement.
{"formula": "Li2Nb4O11", "space_group": "C2/m", "property": "band gap under pressure", "method": {"name": "r²SCAN+rVV10, from cells of slightly less and more volume with the shape and atoms relaxed, at 0 K", "program": "dft", "known_error": "In our tests of r²SCAN on nine mostly stiff crystals without moments, the gap's dE/d ln V was on average 1.0 eV from the measured one and its dE/dP 7 meV per GPa, though a soft crystal's error per GPa can be many times that."}, "notes": ["Its molecules, chains or layers are only weakly bound to one another, so the modulus, and any slope per GPa, is rough.", "The remaining notes are on the crystal's structure and ground state.", "In a wide-gap oxide of Ti, V, Nb, Ta, Mo or W, the gap in r²SCAN+rVV10 is typically 0 to 15% below the measured edge of absorption, by our tests."], "caution": "Some of these results are doubtful; see the notes after them.", "values": {"gap_slope_with_pressure_meV_per_GPa": -16.0, "gap_slope_with_log_volume_eV": 0.76, "least_direct_gap_slope_with_log_volume_eV": 0.76, "hydrostatic_bulk_modulus_GPa": 47.5}, "structure": {"cell": {"a": 15.499, "b": 3.735, "c": 9.365, "beta": 124.78}, "sites": [["Li", "4i", 0.0991, 0, 0.7317], ["Nb", "4i", 0.1509, 0, 0.1342], ["Nb", "4i", 0.3667, 0, 0.57], ["O", "2a", 0, 0, 0], ["O", "4i", 0.1688, 0, 0.4166], ["O", "4i", 0.1685, 0, 0.9676], ["O", "4i", 0.3127, 0, 0.3338], ["O", "4i", 0.348, 0, 0.788], ["O", "4i", 0.4966, 0, 0.3301]], "relaxed_in": "r²SCAN+rVV10", "starting_structure": "a calculated one from the Materials Project"}, "ground_state": {"method": "r²SCAN+rVV10", "program": "dft", "energy_above_hull_meV_per_atom": 111, "band_gap_eV": 3.14, "magnetic_order": "none"}, "notes_on_the_results": {"notes": ["With 2% less and more volume (steps of 0.02 in ln V), and the shape and atoms relaxed, the pressure changes by +1.08 and −0.82 GPa, which is a bulk modulus of 47.5 GPa. Each 1% of volume changes a by 0.53%, b by 0.07% and c by 0.70%, and the angles too.", "The r²SCAN+rVV10 gap changes by −16 meV when squeezed and by +15 meV when stretched, so dE/d ln V is 0.76 eV and dE/dP is −16.0 meV per GPa.", "The gap stays direct, so the least direct gap has nearly the same slope.", "A small strain leads to a lower energy, so the structure may be unstable, and these results are for it with its symmetry kept.", "A slope of under 1 eV in the volume is within the method's error, so even its sign is unsure.", "The remaining notes are on the crystal's structure and ground state.", "Another structure of this formula, one from the Materials Project in space group C2/c, lies 56 meV per atom below the crystal."]}, "run_times": {"this_property": ["r²SCAN+rVV10 relaxation in a fixed cell, 9 runs (17 atoms, 160 k-points): from 14 s (4 steps) to 48 s (8 steps) on 16 vCPUs (Intel Xeon), summing to 4.4 min.", "r²SCAN+rVV10 single point with band energies, 3 runs (17 atoms): from 10 s (48 k-points, bands at 34 k-points) to 17 s (40 k-points, bands at 59 k-points) on 16 vCPUs (Intel Xeon), summing to 40 s.", "Together these used 81 vCPU-minutes."]}}